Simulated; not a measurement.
{"formula": "La4O4Se3", "space_group": "Amm2", "property": "infrared spectrum", "method": {"name": "r²SCAN, from the harmonic vibrations at Γ and the Born charges", "program": "dft", "known_error": "In our tests of r²SCAN on 200 measured infrared and Raman lines of 41 crystals, half of the frequencies were within 1.6% and nine in ten within 7%, soft ones worst, but no intensity was compared with a measurement."}, "notes": ["By symmetry, the optical modes are 3A2, seen in Raman spectra alone; and 10A1 + 10B1 + 7B2, seen in both Raman and infrared spectra.", "Only a few kinds of bond are examined in naming a mode's motion, so it may also stretch others.", "The lines are at their harmonic, transverse frequencies. Stability away from Γ wasn't calculated. Intensities are areas, averaged over directions and for a mole of the formula as it's written. A relative one has the largest as 100, and is null where symmetry forbids the line. Brackets give the direction of the field that is absorbed. Only the main shares of the kinetic energy are given.", "The remaining notes are on the crystal's structure and ground state.", "The gap in r²SCAN is typically 20 to 30% too narrow, by our tests."], "caution": "Some of these results are doubtful; see the notes after them.", "values": {"infrared_active_lines": 27, "strongest_line_cm-1": 284, "its_intensity_km_per_mol": 2432, "total_intensity_km_per_mol": 8610, "highest_polar_longitudinal_frequency_cm-1": 508, "lines": [{"frequency_cm-1": 42, "symmetry": "B1 (∥ a)", "relative_intensity": 5, "raman_active": true, "kinetic_energy": "Se 70%, La 26%"}, {"frequency_cm-1": 76, "symmetry": "B2 (∥ b)", "relative_intensity": 0, "raman_active": true, "kinetic_energy": "Se 74%, La 25%"}, {"frequency_cm-1": 91, "symmetry": "A1 (∥ c)", "relative_intensity": 0, "raman_active": true, "kinetic_energy": "La 64%, Se 31%"}, {"frequency_cm-1": 92, "symmetry": "B1 (∥ a)", "relative_intensity": 1, "raman_active": true, "kinetic_energy": "La 71%, Se 26%"}, {"frequency_cm-1": 97, "symmetry": "A2", "relative_intensity": null, "raman_active": true, "kinetic_energy": "La 80%, Se 19%"}, {"frequency_cm-1": 100, "symmetry": "B2 (∥ b)", "relative_intensity": 9, "raman_active": true, "kinetic_energy": "Se 61%, La 38%"}, {"frequency_cm-1": 108, "symmetry": "B1 (∥ a)", "relative_intensity": 13, "raman_active": true, "kinetic_energy": "Se 77%, La 23%"}, {"frequency_cm-1": 120, "symmetry": "B2 (∥ b)", "relative_intensity": 3, "raman_active": true, "kinetic_energy": "La 65%, Se 35%"}, {"frequency_cm-1": 122, "symmetry": "A1 (∥ c)", "relative_intensity": 8, "raman_active": true, "kinetic_energy": "Se 66%, La 33%"}, {"frequency_cm-1": 126, "symmetry": "B2 (∥ b)", "relative_intensity": 0, "raman_active": true, "kinetic_energy": "La 97%"}, {"frequency_cm-1": 126, "symmetry": "A1 (∥ c)", "relative_intensity": 8, "raman_active": true, "kinetic_energy": "Se 70%, La 30%"}, {"frequency_cm-1": 126, "symmetry": "B1 (∥ a)", "relative_intensity": 0, "raman_active": true, "kinetic_energy": "La 93%"}, {"frequency_cm-1": 138, "symmetry": "A2", "relative_intensity": null, "raman_active": true, "kinetic_energy": "Se 81%, La 19%"}, {"frequency_cm-1": 144, "symmetry": "B1 (∥ a)", "relative_intensity": 2, "raman_active": true, "kinetic_energy": "Se 80%, La 19%"}, {"frequency_cm-1": 182, "symmetry": "A1 (∥ c)", "relative_intensity": 0, "raman_active": true, "kinetic_energy": "La 93%"}, {"frequency_cm-1": 184, "symmetry": "B1 (∥ a)", "relative_intensity": 0, "raman_active": true, "kinetic_energy": "La 86%"}, {"frequency_cm-1": 194, "symmetry": "A1 (∥ c)", "relative_intensity": 0, "raman_active": true, "kinetic_energy": "La 100%"}, {"frequency_cm-1": 206, "symmetry": "A1 (∥ c)", "relative_intensity": 0, "raman_active": true, "kinetic_energy": "Se 97%", "motion": "stretches Se–Se"}, {"frequency_cm-1": 277, "symmetry": "B1 (∥ a)", "relative_intensity": 83, "raman_active": true, "kinetic_energy": "O 89%", "motion": "stretches La–O"}, {"frequency_cm-1": 284, "symmetry": "B2 (∥ b)", "relative_intensity": 100, "raman_active": true, "kinetic_energy": "O 92%", "motion": "stretches La–O"}, {"frequency_cm-1": 295, "symmetry": "A1 (∥ c)", "relative_intensity": 0, "raman_active": true, "kinetic_energy": "O 99%", "motion": "stretches La–O"}, {"frequency_cm-1": 310, "symmetry": "A1 (∥ c)", "relative_intensity": 2, "raman_active": true, "kinetic_energy": "O 95%", "motion": "stretches La–O"}, {"frequency_cm-1": 312, "symmetry": "B1 (∥ a)", "relative_intensity": 27, "raman_active": true, "kinetic_energy": "O 95%", "motion": "stretches La–O"}, {"frequency_cm-1": 336, "symmetry": "A2", "relative_intensity": null, "raman_active": true, "kinetic_energy": "O 99%", "motion": "stretches La–O"}, {"frequency_cm-1": 342, "symmetry": "B2 (∥ b)", "relative_intensity": 7, "raman_active": true, "kinetic_energy": "O 98%", "motion": "stretches La–O"}, {"frequency_cm-1": 400, "symmetry": "B1 (∥ a)", "relative_intensity": 1, "raman_active": true, "kinetic_energy": "O 100%", "motion": "stretches La–O"}, {"frequency_cm-1": 409, "symmetry": "B2 (∥ b)", "relative_intensity": 3, "raman_active": true, "kinetic_energy": "O 99%", "motion": "stretches La–O"}, {"frequency_cm-1": 409, "symmetry": "A1 (∥ c)", "relative_intensity": 79, "raman_active": true, "kinetic_energy": "O 93%", "motion": "stretches La–O"}, {"frequency_cm-1": 441, "symmetry": "B1 (∥ a)", "relative_intensity": 0, "raman_active": true, "kinetic_energy": "O 96%", "motion": "stretches La–O"}, {"frequency_cm-1": 471, "symmetry": "A1 (∥ c)", "relative_intensity": 0, "raman_active": true, "kinetic_energy": "O 96%", "motion": "stretches La–O"}]}, "structure": {"cell": {"a": 8.57, "b": 4.107, "c": 13.242}, "sites": [["La", "2a", 0, 0, 0], ["La", "2b", 0.5, 0, 0.0174], ["La", "4c", 0.2368, 0, 0.6844], ["O", "2a", 0, 0, 0.5864], ["O", "2b", 0.5, 0, 0.6148], ["O", "4c", 0.2439, 0, 0.0892], ["Se", "2a", 0, 0, 0.3105], ["Se", "4c", 0.3549, 0, 0.3568]], "relaxed_in": "r²SCAN", "starting_structure": "a measured one from the Crystallography Open Database"}, "ground_state": {"method": "r²SCAN", "program": "dft", "energy_above_hull_meV_per_atom": 0, "magnetic_order": "none"}, "notes_on_the_results": {"notes": ["The second strongest line, at 277 cm⁻¹, is 83% as strong as the strongest, so a small error could make them change places.", "The Born charges, as means over directions and each element's atoms, are 4.22 for La, −2.94 for O and −1.71 for Se. A line's dipole needn't follow from the mean Born charges, since their principal values run from −5.73 to 0.83 for Se."]}, "run_times": {"this_property": ["r²SCAN DFPT Γ-point phonons, permittivity and Born charges with their ground state (11 atoms, 80 k-points, 605-point k-mesh for the density and further k-points of its own for the field's response): 2.4 min on 16 vCPUs (AMD EPYC)."]}}